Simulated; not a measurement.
{"formula": "Ca3N2", "space_group": "R-3c", "property": "point defect", "of": {"defect": "Si on N's site"}, "method": {"name": "DD-RSH-CAM supercell at one k-point, with the atoms held where r²SCAN left them after a search in PBEsol, and corrected for its size", "program": "VASP 6.6.1, with our DFT code for the band gap and the permittivities, and pydefect 0.10.1 for the correction", "known_error": "Four deep acceptors' levels were 0.4 to 1.2 eV deeper than measured."}, "notes": ["Charges from +3 to −1 were calculated, in a supercell of 60 atoms whose images lie 10.9 Å apart. There, at one mean-value k-point, away from Γ, VASP relaxed 18 defect structures with PBEsol, and then, with r²SCAN, the best at each charge that the defect held. A relaxation stops, often at its first step in the second functional, once it is predicted to gain under 4 meV more in the first or 8 meV in the second, and that gain is counted. One that runs out of steps may have up to 50 meV left. The size correction (after Kumagai and Oba) uses a static permittivity of 13 to 20 by axis.", "Each charge's spin was chosen at a k-point that splits degenerate levels, and in PBEsol unless another came close there, so a higher one may be the true one. Only the nearest neighbours are listed, so longer bonds may be left out.", "The remaining notes are on the crystal's structure and ground state.", "A real form can lie above another if it is made at high pressure or temperature. DFT can also misrank two forms, as r²SCAN puts rutile above anatase, and hcp Co above bcc.", "The gap in r²SCAN is typically 20 to 30% too narrow, by our tests."], "caution": "Some of these results are doubtful; see the notes after them.", "values": {"host_band_gap_eV": 2.02, "stable_charges": [3, 2, 1, 0, -1], "transition_levels": [{"charges": "+3/+2", "above_valence_band_eV": 0.7, "below_conduction_band_eV": 1.32}, {"charges": "+2/+1", "above_valence_band_eV": 0.72, "below_conduction_band_eV": 1.3}, {"charges": "+1/0", "above_valence_band_eV": 0.89, "below_conduction_band_eV": 1.13}, {"charges": "0/-1", "above_valence_band_eV": 1.4, "below_conduction_band_eV": 0.62}]}, "structure": {"cell": {"a": 6.162, "c": 16.507}, "sites": [["Ca", "18e", 0.2991, 0, 0.25], ["N", "12c", 0, 0, 0.1461]], "relaxed_in": "r²SCAN", "starting_structure": "a calculated one from the Materials Project"}, "ground_state": {"method": "r²SCAN", "program": "our DFT code", "energy_above_hull_meV_per_atom": 17, "magnetic_order": "none"}, "notes_on_the_results": {"notes": ["VASP then ran DD-RSH-CAM on six of the defect's structures and on the perfect cell, with the atoms held. Those are the states that were stable in r²SCAN or might become so, and the hybrid hasn't tested any other charge. The valence-band top is the perfect cell's highest level, moved by r²SCAN's step from its k-point to the true top, and the gap of 2.0 eV is DD-RSH-CAM's by our DFT code. DD-RSH-CAM's share of exact exchange falls from 100% at short range to 17% at long range, which is the inverse of the crystal's electronic permittivity, and is half way between at 0.4 Å.", "As the Fermi level rises through the gap, the defect's charge goes from +3 to +2, then +1, then 0, then −1. (+3/+2) lies 0.70 eV above the valence-band top and 1.32 eV below the conduction-band bottom. (+2/+1) lies 0.72 eV above the valence-band top and 1.30 eV below the conduction-band bottom. (+1/0) lies 0.89 eV above the valence-band top and 1.13 eV below the conduction-band bottom. (0/−1) lies 1.40 eV above the valence-band top and 0.62 eV below the conduction-band bottom.", "Counting from the valence-band top, the study from r²SCAN's energies, in HSE06's gap of 1.7 eV, has (+3/+1) at 0.43 eV; (+1/0) at 0.73 eV; (0/−1) at 1.19 eV. That puts (+3/+1) 1.29 eV, (+1/0) 0.99 eV and (0/−1) 0.53 eV below HSE06's conduction-band bottom.", "At a charge of −1, it has 6 Ca at 2.70 to 3.07 Å, where N had 6 Ca at 2.40 to 2.52 Å, and lies 0.7 Å off the site. At a charge of 0, with one unpaired electron and 42% of the atoms' spin on one Si, it has 6 Ca at 2.69 to 3.12 Å, where N had 6 Ca at 2.40 to 2.52 Å, and lies 0.7 Å off the site. At a charge of +1, with two unpaired electrons and 36% of the atoms' spin on one Si, it has 6 Ca at 2.74 to 3.14 Å, where N had 6 Ca at 2.40 to 2.52 Å, and lies 0.7 Å off the site. At a charge of +2, with one unpaired electron and 59% of the atoms' spin on one Si and one N, it has 1 N at 1.85 Å and 3 Ca at 2.67 to 2.71 Å, where N had 6 Ca at 2.40 to 2.52 Å (of which 3 Ca are now 2.88 to 3.02 Å away), and lies 0.8 Å off the site, and one N atom has moved 0.8 Å towards the defect's site. At a charge of +3, it has 1 N at 1.76 Å and 1 Ca at 2.67 Å, where N had 6 Ca at 2.40 to 2.52 Å (of which 5 Ca are now 2.78 to 3.44 Å away), and lies 1.1 Å off the site, and 2 Ca atoms have moved 0.9 to 1.1 Å away from the defect's site.", "The charges +2 and +1 are stable by 0.09 eV at most, which is within this method's error, so they may not all be stable.", "The remaining notes are on the crystal's structure and ground state.", "The crystal lies 17 meV per atom above another structure of this formula, one from the Materials Project in space group Ia-3."]}, "run_times": {"this_property": ["Our DFT code, r²SCAN DFPT permittivity and Born charges with their ground state (10 atoms, 5×5×5 k-mesh, further k-points of its own for the field's response): 15 s on 16 vCPUs (AMD EPYC).", "Our DFT code, RPA@r²SCAN dielectric matrix at one q-point with its ground state (10 atoms, 4 k-points, 755 empty bands, 150 eV screening cutoff): 8 s on 16 vCPUs (AMD EPYC).", "Our DFT code, DD-RSH-CAM single point (10 atoms, 108 k-points): 38 s on 16 vCPUs (Intel Xeon).", "Our DFT code, DD-RSH-CAM's screened stand-in single point with band energies (10 atoms, 108 k-points, bands at 1 k-point): 52 s on 16 vCPUs (Intel Xeon).", "Our DFT code, r²SCAN single point (10 atoms, 4×4×4 k-mesh): 5 s on 4 vCPUs (Intel Xeon 6975P-C).", "Our DFT code, HSE06 single point with band energies (10 atoms, 108 k-points, bands at 1 k-point): 48 s on 16 vCPUs (Intel Xeon).", "Our DFT code, r²SCAN single point with band energies (10 atoms, 100 k-points, bands at 4 k-points): 6 s on 4 vCPUs (Intel Xeon).", "Our DFT code, r²SCAN DFPT Γ-point phonons, permittivity and Born charges with their ground state (10 atoms, 5×5×5 k-mesh, further k-points of its own for the field's response): 27 s on 16 vCPUs (AMD EPYC).", "pydefect, finite-size charge corrections, 31 runs: 2 to 4 s each on 4 vCPUs, summing to 86 s.", "Its runs, timed or not, include those on the perfect crystal, and the semilocal search for the defect's structures."]}}